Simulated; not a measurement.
{"reaction": "SeI → Se + I", "what": "Loss of I from selenium monoiodide as a radical, in the gas", "about": "Each species is calculated as one uncharged molecule in vacuum, in its lowest form found, whatever its form in a real solid, liquid or vapour. Molecules are chosen to fill series, and some have never been made.", "series": ["Loss of I from MI as a radical, in the gas", "Loss of X from SeX as a radical, in the gas"], "method": {"program": "The DFT code, in Gaussian basis sets, with all electrons and scalar relativity (X2C).", "structures": "Shapes, conformers and spins were searched with the learned potential OrbMol-v2. The lowest few of each spin were then relaxed in PBE0-D3(BJ), which also gave the harmonic vibrations. That used x2c-TZVPPall on C and H, and the energies' basis on other atoms.", "energies": "Single points on those structures, each with a search for lower electronic states, in x2c-TZVPPall (quadruple zeta from K on) with added diffuse functions, and with no counterpoise correction. Open shells are unrestricted, and so is a singlet where that lowers it. Each species has the spin that is lowest in ωB97M-V, which is the main method. ωB97M(2) is a double hybrid.", "CCSD(T)": "On restricted Hartree–Fock orbitals, in x2c-TZVPPall, plus MP2's change on going to x2c-QZVPPall with added diffuse functions. Hf to Hg instead have cc-pwCVTZ-PP and cc-pwCVQZ-PP, with core potentials. The valence is correlated, with any shells just under it, and the rest is frozen. It isn't extrapolated to a complete basis.", "thermal_terms": "An ideal gas at 1 bar, of rigid rotors with PBE0-D3(BJ)'s unscaled harmonic vibrations. The entropy of modes under about 100 cm⁻¹ is damped by Grimme's formula. Only one conformer counts, so entropies and free energies of floppy molecules are rough. All the methods share these terms, and the spin–orbit shift.", "charges_and_bond_orders": "Intrinsic charges and spin populations come from the DFT code's own form of intrinsic atomic orbitals, and bond orders are Wiberg–Mayer indices in similar orbitals.", "spin_orbit_coupling": "Only degenerate radicals' first-order lowering is counted, from their PBE0 orbitals, or for a free atom from the DFT code's built-in PBE atom."}, "check_against_measurements": "On 36 measured main-group bond enthalpies (nearly all to H, halogens or alkyls, and none of them to Ga or In), ωB97M-V is off by a mean of 10 kJ/mol (3.1%), and passes the marks that were set beforehand. Its changes between like molecules are 18% off, and 40 of the 40 clear ones have the right sign. The other methods' mean errors are PBE0-D3(BJ) 4.7% on 39, r²SCAN-D4 5.4% on 39, ωB97M(2) 3.3%, CCSD(T) 3.3% on 38. Cases that the two ωB97M functionals were probably fitted to don't count for those.", "check_of_the_search": "Of 139 random reactions that were searched again, with 2.5 times the effort and other random starts, 0 of 263 species and 2 of 32 saddles came out over 4 kJ/mol lower. The largest fall in a barrier was 41 kJ/mol (13%). The reaction enthalpies moved by a mean of 0.1 kJ/mol (0.04%). That leaves out 1 whose repeat hadn't ended.", "doubts": ["SeI has a degenerate ground state, whose spin–orbit lowering (about 15 kJ/mol to first order) is treated only roughly, and may be missed in part or wholly. Every method shares that error.", "Se has a degenerate ground state, whose spin–orbit lowering (about 12 kJ/mol to first order) is treated only roughly, and may be missed in part or wholly. Every method shares that error."], "products_less_reactants": {"enthalpy_at_298_K_kJ_per_mol": {"ωB97M-V": 177.0, "PBE0-D3(BJ)": 202.9, "r²SCAN-D4": 204.3, "ωB97M(2)": 188.7, "CCSD(T)": 182.6}, "agreement": "The 5 values agree on its sign. They span 27 kJ/mol, or 15% of ωB97M-V's.", "its_parts_kJ_per_mol": {"ωB97M-V electronic energy": 204.6, "spin–orbit shift": -28.4, "PBE0-D3(BJ) zero-point energy": -1.7, "heating to 298 K": 2.6}, "PBE0-D3(BJ)_entropy_at_298_K_J_per_mol_K": 94, "ωB97M-V_Gibbs_energy_at_1_bar_kJ_per_mol": {"298 K": 149, "500 K": 130, "700 K": 110}, "D3(BJ)_dispersion's_part_of_PBE0's_value_kJ_per_mol": 4.2}, "the_broken_bond_in_PBE0-D3(BJ)": {"ligand": "I", "distances_Å": {"Se–I": 2.44}, "bond_order": 1.29, "relaxed_force_constant_N_per_m": 226, "ligand's_intrinsic_charge_e": 0.1, "ligand's_Bader_charge_e": 0.04, "electronic_energy_to_part_the_unrelaxed_fragments_kJ_per_mol": 230, "their_relaxation_afterwards_kJ_per_mol": {"the rest": 0, "the ligand": 0}}, "ceilings_on_the_rate": {"method": "A rough ceiling, as no path was searched: the equilibrium constant, times the rate at which the two products would rejoin if every collision of hard spheres 5 Å across did so, and at most kT/h. A barrier to rejoining, a change of spin or the need to line up makes the real rate lower, perhaps by powers of ten. It's the forward rate alone, in the high-pressure limit, so a small molecule at a reactor's pressure can be far slower, and a surface far faster. The rates aren't checked against measurements, and an error of 10 kJ/mol changes one 8-fold at 300 °C. The methods share their entropies, whose error can be tenfold too, and isn't in the spread.", "200 °C": {"log10_of_the_rate_per_s": {"ωB97M-V": -4.9, "PBE0-D3(BJ)": -7.7, "r²SCAN-D4": -7.9, "ωB97M(2)": -6.2, "CCSD(T)": -5.5}, "spread_across_methods_in_powers_of_ten": 3.0, "in_ωB97M-V": {"set_by": "the products' parting", "ΔH_kJ_per_mol": 178, "log10_of_the_prefactor_of_exp(−ΔH/RT)_per_s": 14.8}}, "300 °C": {"log10_of_the_rate_per_s": {"ωB97M-V": -1.5, "PBE0-D3(BJ)": -3.9, "r²SCAN-D4": -4.0, "ωB97M(2)": -2.6, "CCSD(T)": -2.0}, "spread_across_methods_in_powers_of_ten": 2.5, "in_ωB97M-V": {"set_by": "the products' parting", "ΔH_kJ_per_mol": 178, "log10_of_the_prefactor_of_exp(−ΔH/RT)_per_s": 14.8}}, "400 °C": {"log10_of_the_rate_per_s": {"ωB97M-V": 0.9, "PBE0-D3(BJ)": -1.1, "r²SCAN-D4": -1.2, "ωB97M(2)": 0.0, "CCSD(T)": 0.5}, "spread_across_methods_in_powers_of_ten": 2.1, "in_ωB97M-V": {"set_by": "the products' parting", "ΔH_kJ_per_mol": 179, "log10_of_the_prefactor_of_exp(−ΔH/RT)_per_s": 14.8}}}, "species": [{"species": "SeI", "name": "selenium monoiodide", "formula": "ISe", "spin": "doublet", "⟨S²⟩_in_ωB97M-V": 0.755, "starts_relaxed": {"by the learned potential": 8, "by DFT, until clearly higher": 1}, "in_PBE0-D3(BJ)": {"bonds_to_the_centre": [{"ligand": "I", "count": 1, "distances_Å": {"Se–I": 2.44}, "bond_order": 1.29, "relaxed_force_constant_N_per_m": 226, "ligand's_intrinsic_charge_e": 0.1}], "centre's_charge_e": {"intrinsic": -0.1, "Bader": -0.04}, "centre's_intrinsic_spin_population": 0.84, "dipole_moment_D": 0.4, "highest_filled_level_eV": -6.52, "orbital_gap_eV": 2.12, "zero_point_energy_kJ_per_mol": 1.7, "entropy_at_298_K_J_per_mol_K": 264, "strongest_harmonic_infrared_bands_[cm⁻¹,km/mol]": [[281, 3]], "atoms_Å": "Se 0.000 0.000 0.000; I -0.074 -2.265 0.904"}}, {"species": "Se", "name": "selenium atom", "formula": "Se", "spin": "triplet", "⟨S²⟩_in_ωB97M-V": 2.003, "spins_tried": ["singlet", "triplet"], "electronic_energies_of_other_low_spins_over_this_one_kJ_per_mol": {"broken-symmetry singlet (a mixture of spins, with ⟨S²⟩ = 1.01 in ωB97M-V)": {"ωB97M-V": 37.3, "PBE0-D3(BJ)": 37.9, "r²SCAN-D4": 34.9, "ωB97M(2)": 42.4}}, "in_PBE0-D3(BJ)": {"centre's_intrinsic_spin_population": 2.0, "dipole_moment_D": 0.0, "highest_filled_level_eV": -6.86, "orbital_gap_eV": 2.66, "zero_point_energy_kJ_per_mol": 0.0, "entropy_at_298_K_J_per_mol_K": 177, "atoms_Å": "Se 0.000 0.000 0.000"}}, {"species": "I", "name": "iodine atom", "formula": "I", "smiles": "[I]", "spin": "doublet", "⟨S²⟩_in_ωB97M-V": 0.753}], "run_times": ["search over shapes, conformers and spins, with the learned potential OrbMol-v2 (2 atoms): 11 s on 4 vCPUs (AMD EPYC).", "PBE0-D3(BJ) relaxations and vibrations, in the DFT code, 3 runs (1 to 2 atoms): 6 to 94 s each on 4 vCPUs (AMD EPYC).", "single points in four functionals, with PBE0's charges and bond orders, in the DFT code, 4 runs (1 to 2 atoms): 7 to 66 s each on 4 vCPUs (AMD EPYC).", "PBE0 single points without and with spin–orbit coupling, in the DFT code, 3 runs (1 to 2 atoms): 4 to 17 s each on 4 vCPUs (AMD EPYC).", "CCSD(T) in a triple-zeta basis, and MP2 in a quadruple-zeta one, in the DFT code, 3 runs (1 to 2 atoms): 5 to 27 s each on 4 vCPUs (AMD EPYC).", "PBE0-D3(BJ) single points of the two unrelaxed fragments, in the DFT code (1 atoms): 7 s on 4 vCPUs (AMD EPYC)."]}